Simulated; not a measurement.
{"formula": "C14H10Cl2O2", "space_group": "P-1", "property": "band gap", "method": {"name": "HSE06, without phonons or spin–orbit coupling, but for the values that name the coupling", "program": "dft", "known_error": "In our tests on crystals of molecules or rare-gas atoms, HSE06's gap was 2 to 4.6 eV narrower than our G₀W₀'s and 3.8 narrower than one measured band gap, though 0.3 above one edge of absorption."}, "notes": ["HSE06's band edges were sought on its k-mesh, at points where the ground state's bands lie at or near their edges, and where its own levels pointed to a narrower gap. So a place that symmetry doesn't fix is usually taken from those bands, and is only rough.", "Coordinates of k are in the reciprocal axes of the conventional cell."], "structure": {"cell": {"a": 7.103, "b": 7.721, "c": 10.701, "alpha": 94.88, "beta": 102.61, "gamma": 91.3}, "sites": [["C", "2i", 0.0094, 0.1669, 0.2084], ["C", "2i", 0.0359, 0.1044, 0.6901], ["C", "2i", 0.0246, 0.4704, 0.1655], ["C", "2i", 0.0234, 0.7989, 0.4145], ["C", "2i", 0.1078, 0.2998, 0.5389], ["C", "2i", 0.1008, 0.0037, 0.2558], ["C", "2i", 0.113, 0.3234, 0.2128], ["C", "2i", 0.1716, 0.5394, 0.8903], ["C", "2i", 0.1877, 0.8402, 0.8497], ["C", "2i", 0.2327, 0.1125, 0.7494], ["C", "2i", 0.2779, 0.6951, 0.899], ["C", "2i", 0.3018, 0.3053, 0.5993], ["C", "2i", 0.2926, 0.0147, 0.866], ["C", "2i", 0.365, 0.2123, 0.7052], ["H", "2i", 0.0569, 0.3718, 0.4565], ["H", "2i", 0.0388, 0.8623, 0.0908], ["H", "2i", 0.1102, 0.5899, 0.1713], ["H", "2i", 0.234, 0.0356, 0.3274], ["H", "2i", 0.2395, 0.425, 0.9285], ["H", "2i", 0.2362, 0.0457, 0.0407], ["H", "2i", 0.4035, 0.383, 0.5633], ["H", "2i", 0.4308, 0.7049, 0.9437], ["H", "2i", 0.4489, -0.0004, 0.887], ["H", "2i", 0.5167, 0.2163, 0.7529], ["O", "2i", 0.16, 0.9028, 0.1503], ["O", "2i", 0.2407, 0.1206, 0.9715], ["Cl", "2i", 0.2662, 0.7964, 0.4899], ["Cl", "2i", 0.361, 0.3381, 0.2758]], "relaxed_in": "r²SCAN+rVV10", "starting_structure": "a measured one from the Crystallography Open Database"}, "values": {"band_gap_eV": 4.49, "gap_type": "indirect, but nearly direct", "valence_top_at": "zone-boundary point k = (0, 0, 0.5)", "conduction_bottom_at": "near k = (−0.17, 0.3, 0.11)", "least_direct_gap_eV": 4.5, "least_direct_gap_at": "near k = (−0.06, 0.26, 0.1)", "band_gap_with_spin_orbit_eV": 4.49}, "ground_state": {"method": "r²SCAN+rVV10", "program": "dft", "energy_above_hull_meV_per_atom": 224, "band_gap_eV": 3.7, "magnetic_order": "none"}, "notes_on_the_results": {"notes": ["Spin–orbit coupling doesn't change the gap in r²SCAN on this structure, and so is taken not to change HSE06's.", "The remaining notes are on the crystal's structure and ground state.", "Its volume ends 6% smaller than in the measured structure from which it began. The calculation leaves out thermal and zero-point expansion."]}, "run_times": {"this_property": ["HSE06 single point with band energies (56 atoms, 12 k-points, bands at 9 k-points): 36 s on 16 vCPUs (AMD EPYC).", "r²SCAN single point, 2 runs (56 atoms): 17 s (18 k-points) and 17 s (72 k-points) on 16 vCPUs.", "r²SCAN single point with band energies, 3 runs (56 atoms, 18 k-points): from 9 s (bands at 15 k-points) to 23 s (bands at 82 k-points) on 16 vCPUs (AMD EPYC), summing to 49 s.", "r²SCAN+SOC single point with band energies (56 atoms, 18 k-points, with a search for the band edges over many further k-points): 35 s on 16 vCPUs (Intel Xeon).", "Together these used 41 vCPU-minutes.", "Of these, the runs added for a study of the band edges with spin–orbit coupling (methods run: r²SCAN, r²SCAN+SOC) used 31 vCPU-minutes.", "A calculation may also rest on runs that weren't added for it."]}}